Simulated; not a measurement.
{"step": "ring-C6* → chain-C6*", "abbreviations": {"ring-C6": "a ring of bare carbon atoms, C6", "chain-C6": "a chain of bare carbon atoms, C6"}, "face": "CoSi(100)", "about": "Part of a survey of atoms and small clusters of C, B, Si and P, some with N or O, which a precursor or co-reactant might leave in the thermal atomic layer deposition of CoSi on itself. The slab was cut from the crystal at rev-vdW-DF2's lattice (a = 4.419 Å), and is 7.5 Å thick, with its lowest 50% of atoms held and Co and Si outermost. In rev-vdW-DF2 it had the lowest surface energy, by only 1 to 3%, of 29 endings of 6 low-index faces that aren't polar, each in its smallest cell, at chemical potentials midway between those of the film's equilibria with its two neighbouring solids. In rev-vdW-DF2's tests of this slab with Cl, CO and an adatom, a finer k-mesh than the energies' moved an energy of adsorption by up to 0.008 eV (0.5%), a wider cell (where the site was the same) by 0.005 eV (0.3%), and more held layers by 0.01 eV (0.7%), where the percentages are of those energies' mean size. The clean slab has no moment in rev-vdW-DF2, but r²SCAN+rVV10 has a magnetic state that is 20 meV an atom lower, which isn't used.", "method": "Plane-wave PAW DFT in our DFT code. rev-vdW-DF2 made the structures and vibrations, from starts that learned potentials proposed, and r²SCAN+rVV10, optB88-vdW and RPBE are single points on those structures. optB88-vdW is close kin to rev-vdW-DF2, so their agreement shows little, and RPBE has no dispersion, so it binds large fragments too weakly. A star marks what is adsorbed. Each fragment is alone in its cell on a clean face, where a film that grows is crowded and rough. Energies are electronic, with no zero-point energy unless they say so. The slab is Co48Si48, with its lowest 48 atoms held, in a cell of 1.17 nm² by 22.5 Å, with a dipole correction. Its k-mesh is 2×2 shifted for structures and 3×3 for energies, which are extrapolated from a Gaussian smearing of 0.2 eV. Each energy had a search for lower electronic states. rev-vdW-DF2's also tested for a magnet, and the other methods have spin only where it found one. Wavenumbers are with the slab held still, so by the reduced mass the stretch of a bond to one of its atoms is too low, by up to about half where that atom is much the lighter. Reactants and products are each at their lowest found, and apart, from runs that aren't among those timed here. Atoms count as bonded within 1.22 times the sum of their covalent radii plus 0.1 Å, and hollows of different stacking aren't told apart.", "search": "The learned potential PET-MAD began 18 scans and 40 guesses with the bonds half made, and refined the lowest, which it also tried at 24 other places. Another learned potential climbed from 32 copies of the lowest tops. DFT tried 2 of the lowest paths, and a lower one may exist. Moves between sites and conformers are taken to be faster than the step. One calculator jumped between all these structures, which is the likely cause of any warning on its trajectory's energy.", "known_errors": ["Against 15 barriers of small molecules on Ru, Rh, Ir and NiAl, derived from measurements (three are those of functionals that match molecular beams, one of them RPBE), the mean absolute error was 0.41 eV (46% of the mean size) in rev-vdW-DF2, 0.50 (55%) in r²SCAN+rVV10, 0.35 (39%) in optB88-vdW and 0.16 (18%) in RPBE. On average rev-vdW-DF2 put the 7 from the gas 0.56 eV (77%) too low, the 5 splittings on the surface 0.29 eV (31%) too low and the 3 recombinations 0.28 eV (22%) too high. In rev-vdW-DF2, 29 differences between them of over 0.2 eV (0.87 on average) were 58% off, and 86% had the right sign. So rev-vdW-DF2 missed our pass mark (0.2 eV and 25%, with differences under 50% off and 85% right in sign). RPBE met it. Trends between faces are barely tested. No measured case had a halogen, a precursor or a large ligand, or was on Mo or a silicide.", "No measured case had B, Si, P, a bare cluster or a C–C scission, and the error in an energy of formation grows with each atom.", "A random 162 steps were searched again on PET-MAD alone, about three times as hard and from another seed. In rev-vdW-DF2 its top was over 0.1 eV lower (about 14% of a typical barrier) in 24, and that much higher in 11. Only 10 of the lower ones were converged saddles that lead to the products, and those were at most 0.5 eV lower.", "As a test of the program alone, VASP made r²SCAN+rVV10 single points on the same structures for 1099 steps of smaller fragments without spin. Its barriers differed from our DFT code's by a mean 0.004 eV (0.6% of their mean size), and by at most 0.03."], "outcome": "The top is a saddle that was converged on DFT's forces, with a negative curvature along its mode. DFT relaxations from its two sides gave the structures before and after it. Those could stop at 0.05 eV/Å, so either may be a shelf and no true minimum.", "top_above_the_reactants_eV": {"rev-vdW-DF2": 0.57, "r²SCAN+rVV10": 0.58, "optB88-vdW": 0.59, "RPBE": 0.55, "range": "0.04 eV, 7% of their mean size (0.02 eV without RPBE)"}, "reaction_energy_eV": {"rev-vdW-DF2": -1.02, "r²SCAN+rVV10": -0.99, "optB88-vdW": -1.19, "RPBE": -1.55, "range": "0.56 eV, 47% of their mean size (0.20 eV without RPBE)", "signs": "agree"}, "rates": {"about": "By transition-state theory, at kT/h over the highest in free energy of the top and the two sides, with no tunnelling, diffusion or count of equivalent paths. Where two fragments meet, a constant is per site, and is to be multiplied by both coverages. The adsorbate's atoms vibrate harmonically on a rigid slab, with imaginary modes and those under 50 cm⁻¹ raised to that, which understates the entropy of what is loosely bound.", "°C": [200, 300, 400], "forward": {"rev-vdW-DF2_zero_point_change_to_the_top_eV": -0.06, "rev-vdW-DF2_prefactor_over_the_top_at_300_°C_per_s": "1.4e+13", "log10_rate_constant_per_s": {"rev-vdW-DF2": [7.7, 8.7, 9.4], "r²SCAN+rVV10": [7.5, 8.6, 9.3], "optB88-vdW": [7.5, 8.5, 9.3], "RPBE": [7.9, 8.9, 9.6], "range": [0.4, 0.4, 0.3], "range_without_RPBE": [0.2, 0.2, 0.1]}}, "backward": {"rev-vdW-DF2_zero_point_change_to_the_top_eV": -0.01, "rev-vdW-DF2_prefactor_over_the_top_at_300_°C_per_s": "3.3e+11", "log10_rate_constant_per_s": {"rev-vdW-DF2": [-5.2, -2.4, -0.4], "r²SCAN+rVV10": [-5.0, -2.2, -0.2], "optB88-vdW": [-7.2, -4.0, -1.7], "RPBE": [-10.6, -6.8, -4.1], "range": [5.6, 4.6, 3.9], "range_without_RPBE": [2.2, 1.8, 1.5]}}}, "in_rev-vdW-DF2": {"apart": {"ring-C6*": "C to 1 Co and 1 Si (×4); C to 1 Si; C to 2 Co and 1 Si", "chain-C6*": "C to 1 Co and 1 Si (×2); C to 1 Si; C to 1 Co"}, "along_the_path": {"before": {"eV_against_the_top_on_the_structures_mesh": -0.57, "parting_C4–C5_Å": 1.43, "bonded": "C to 1 Co and 1 Si (×4); C to 1 Si; C to 2 Co and 1 Si"}, "top": {"eV_against_the_top_on_the_structures_mesh": 0.0, "parting_C4–C5_Å": 1.96, "bonded": "C to 1 Co and 1 Si (×4); C to 1 Si; C to 2 Co and 1 Si"}, "after": {"eV_against_the_top_on_the_structures_mesh": -0.12, "parting_C4–C5_Å": 2.39, "bonded": "C to 1 Co and 1 Si (×4); C to 1 Si; C to 2 Co and 1 Si"}}, "at_the_top": {"bonds_to_the_slab_Å": {"C1–Si(s)": [1.92], "C1–Co(s)": [2.2], "C2–Co(s)": [1.86], "C2–Si(s)": [2.35], "C3–Si(s)": [2.06], "C4–Co(s)": [1.79], "C4–Si(s)": [2.15], "C5–Si(s)": [1.9], "C5–Co(s)": [1.92, 2.08], "C6–Si(s)": [1.89], "C6–Co(s)": [2.04]}, "own_bonds_Å": {"C1–C2": 1.42, "C2–C3": 1.4, "C3–C4": 1.32, "C1–C6": 1.47, "C5–C6": 1.41}, "bader_charge_e": -3.23, "bader_charges_e": {"C1": -0.65, "C2": -0.2, "C3": -0.41, "C4": -0.38, "C5": -0.89, "C6": -0.7}, "work_function_eV": {"clean": 4.79, "with_it": 4.99}, "d_band_centre_of_the_bonded_atoms_when_clean_eV": -1.15, "largest_move_of_a_slab_atom_Å": 0.78, "wavenumbers_cm-1": "246i 226 290 333 372 382 443 475 516 534 560 614 804 943 1021 1216 1263 1493", "structure_Å": "C1 0.00 0.00 1.30; C2 -0.97 -0.98 1.64; C3 -2.28 -0.62 1.97; C4 -2.97 0.43 1.57; C5 -1.78 1.73 0.71; C6 -0.46 1.37 1.01; Si(s) 1.46 -0.27 0.08; Co(s) -0.38 -1.77 0.05; Si(s) -2.60 -0.93 -0.05; Co(s) -3.60 1.39 0.19; Co(s) -0.90 0.70 -0.87; Si(s) -1.99 3.14 -0.54; Si(s) 0.79 2.48 0.11"}}, "doubts": ["Some of these results are doubtful; see the notes after them."], "notes_on_the_results": {"doubts": ["ring-C6* moves an atom of the slab by 0.78 Å, so it doesn't simply lie on the face as that was cut.", "The top moves an atom of the slab by 0.78 Å, so it doesn't simply lie on the face as that was cut."]}, "run_times": ["a search for a fragment's poses with the learned potential PET-MAD (102 atoms): 1,095 s on 16 vCPUs (Intel Xeon).", "a search for a step's saddles with the learned potential PET-MAD (102 atoms): 1,194 s on 16 vCPUs (Intel Xeon).", "rev-vdW-DF2 search for a saddle and its ends in our DFT code, with the learned potential PET-MAD choosing the steps (102 atoms): 487 s on 16 vCPUs (AMD EPYC).", "rev-vdW-DF2 relaxation of a slab in our DFT code (96 atoms): 26 s on 16 vCPUs (AMD EPYC).", "rev-vdW-DF2 single point on a slab in our DFT code, with a search for lower electronic states, 3 runs (96 to 102 atoms): 20 to 535 s each on 16 vCPUs (AMD EPYC).", "r²SCAN+rVV10 single point on a slab in our DFT code, with a search for lower electronic states, 2 runs (96 to 102 atoms): 140 to 222 s each on 16 vCPUs (AMD EPYC).", "optB88-vdW single point on a slab in our DFT code, with a search for lower electronic states, 2 runs (96 to 102 atoms): 38 to 82 s each on 16 vCPUs (AMD EPYC, Intel Xeon).", "RPBE single point on a slab in our DFT code, with a search for lower electronic states, 2 runs (96 to 102 atoms): 33 to 44 s each on 16 vCPUs (AMD EPYC).", "searches for saddles and their ends with a learned potential, and not DFT (102 atoms): 21 s on one shared H100.", "rev-vdW-DF2 force constants of an adsorbate by finite differences in our DFT code (102 atoms): 757 s on 16 vCPUs (Intel Xeon)."]}